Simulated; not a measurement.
{"formula": "NaSb3O4Cl2", "space_group": "Amm2", "property": "band gap", "method": {"name": "HSE06, without phonons or spin–orbit coupling, but for the values that name the coupling", "program": "dft", "known_error": "In our tests on 31 oxides and halides of Zn, Cd, Ga, In, Ge, Sn or Sb, HSE06's gap was nearly always narrower than the measured one, by 0.55 eV on average."}, "notes": ["HSE06's band edges were sought on its k-mesh, at points where the ground state's bands lie at or near their edges, and where its own levels pointed to a narrower gap. So a place that symmetry doesn't fix is usually taken from those bands, and is only rough.", "The change that spin–orbit coupling makes to the gap is from HSE06 made self-consistent with it.", "Coordinates of k are in the reciprocal axes of the conventional cell."], "values": {"band_gap_eV": 2.81, "gap_type": "indirect", "valence_top_at": "near k = (0.5, 0.59, 0)", "conduction_bottom_at": "zone-boundary point k = (0, 0, 1)", "least_direct_gap_eV": 3.47, "least_direct_gap_at": "Γ", "band_gap_with_spin_orbit_eV": 2.77, "least_direct_gap_with_spin_orbit_eV": 3.43}, "structure": {"cell": {"a": 5.329, "b": 5.339, "c": 11.973}, "sites": [["Na", "2a", 0, 0, 0], ["Sb", "2a", 0, 0, 0.2918], ["Sb", "2b", 0.5, 0, 0.4696], ["Sb", "2b", 0.5, 0, 0.7907], ["O", "8f", 0.2591, 0.2399, 0.3761], ["Cl", "2a", 0, 0, 0.6265], ["Cl", "2b", 0.5, 0, 0.1161]], "relaxed_in": "r²SCAN", "starting_structure": "a calculated one, made by putting other elements into a structure from the Materials Project or the Crystallography Open Database and relaxing it with the learned potential PET-OMat"}, "ground_state": {"method": "r²SCAN", "program": "dft", "energy_above_hull_meV_per_atom": 28, "band_gap_eV": 2.28, "band_gap_with_spin_orbit_eV": 2.24, "magnetic_order": "none"}, "run_times": {"this_property": ["HSE06 single point with band energies, 2 runs (10 atoms): 10 s (24 k-points, bands at 1 k-point) and 46 s (75 k-points, bands at 8 k-points) on 16 vCPUs (Intel Xeon).", "HSE06+SOC single point with band energies (10 atoms, 24 k-points, bands at 1 k-point): 64 s on 16 vCPUs (Intel Xeon).", "Together these used 32 vCPU-minutes."]}}